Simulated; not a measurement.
{"conductor": "TaP (TaAs type)", "space_group": "I4_1md (109)", "shape": "a free-standing (001) film whose faces are the two unlike sides of one cut, with the upper ending in Ta", "atoms_in_the_bare_cut's_repeat": "Ta2P2", "cover_on_the_upper_face": "N", "nominal_thickness_nm_at_r²SCAN's_lattice": 0.57, "series": ["The (001) films of TaP (TaAs type) whose faces are the two unlike sides of one cut, with the upper ending in Ta, with N on the upper face", "Covers on the 0.57 nm (001) film of TaP (TaAs type) whose faces are the two unlike sides of one cut, with the upper ending in Ta"], "about": "The ballistic conductance counts the channels that are open along the current, with the atoms at rest. It's the most that this perfect periodic structure could pass, with ideal contacts, and isn't a resistivity: a real line conducts far less once it's longer than a mean free path, and roughness can scatter its surface's states most.", "method": "Plane-wave PAW DFT in VASP, in r²SCAN, PBEsol, RPBE and PBEsol+SOC, at 450 eV, with the datasets N, P and Ta_pv, about 13 Å of vacuum and no dipole correction. The structure is r²SCAN's, and in PBEsol and RPBE it's scaled evenly to that method's own bulk volume, without being relaxed again. PBEsol+SOC adds spin–orbit coupling to PBEsol's converged potential, without further self-consistency. The self-consistent run, which gives the work function, has a Gaussian smearing of 0.06 eV, and k-points that span 60 Å or more. In its fixed potential we took the bands and their slopes at 3594 k-points in r²SCAN, on a mesh that is 4 times as fine near the Fermi level. Our own script then continued each level linearly across its cell of that mesh, found the chemical potential at 300 K, and averaged the number of open channels over the electrons' energies. The bulk's values are calculated likewise, along the same direction, with our tests' finer mesh and shorter step, which may still leave them a few per cent too high. The nominal thickness is that of a layer that holds the conductor's atoms at the bulk's mean volume for an atom. The adsorption energy is over the bare film and half of a molecule of N2, at 0 K and with no zero-point energy, so a negative one binds. 1 fΩ m² is 10⁻¹⁵ Ω m², and one quantum is 77.5 µS.", "structure_found_by": "It's a flat cut through the crystal. It keeps r²SCAN's bulk lattice along its plane, in the shortest repeat. PBEsol relaxed all its atoms, both as cut and from a shaken start with no symmetry. The shaken one ended no lower, to within 4 meV, so r²SCAN then relaxed the other. Longer repeats and other packings weren't searched, so it needn't be the lowest form, and a real film might reconstruct or break up. One N atom in each repeat was then set on the upper face at 6 places in turn, and the whole film was shaken and relaxed in PBEsol. Those ended up to 0.46 eV apart, and r²SCAN relaxed the lowest, in any symmetry that it nearly had and that cost it no energy. Other coverages, other orders and starts beneath the face weren't tried. The cover has one atom in each repeat of the bare film, or 9.0 per nm². It's perfectly ordered, so it changes the bands but scatters nothing. Its atoms lie 3.3 Å apart, in rows that are 3.3 Å apart and run at 0° to [100] and 90° to [010]. r²SCAN's relaxation has 0.1 eV of smearing, and k-points that span 40 Å or more. With those it also tried a start with parallel moments and one with mixed signs. No moment of 0.1 μB stayed that lowers the cell by 3 meV, so the final runs start with no spin. The bare film, with which it's compared, is magnetic.", "tests": "Our sums gave free electrons' exact conductance within 1% in one, two and three dimensions, but they can miscount at a node or a small gap, usually upwards, unless the mesh there is very fine. Several metals' bulk conductances are within about 1% of those that a second code, our DFT code, gave by another method, and CoSi's and CuAl2's within 3%. A finer mesh moved most tested bulks' by at most about 1%. In seven films, of Cu, Ru, Mo, NiAl, MoP, CoSi and NbAs, a cutoff of 600 eV, 5 Å more vacuum, denser k-points or a finer mesh for the bands moved r²SCAN's conductance by at most 1.1%, its excess energy by 0.4% and its work function by 0.03 eV (0.7%). ", "lab_check": "The conductance hasn't been checked against measurements. The work functions missed our check, on 24 clean faces of ten elements, in films of 1.5 nm or more, against Derry, Kern and Worth's recommended values (as arXiv:1902.07811 quotes them). On average r²SCAN's were 0.28 eV (5.9%) off, PBEsol's 0.20 eV (4.2%) and RPBE's 0.41 eV (8.7%), mostly too low, where our mark was 5%. Their changes between faces were 38 to 43% off, against a mark of 35%, though about 89% had the right sign.", "doubts": ["Some of these results are doubtful; see the notes after them."], "results": {"r²SCAN": {"ballistic_conductance_along": {"[100]": {"in_quanta_of_2e2_over_h_per_nm_of_width": 4.98, "per_area_of_the_cross_section_per_fOhm_m2": 0.677, "the_bulk's_per_fOhm_m2": 0.0484, "over_the_bulk's": 14.0, "over_the_bare_film's": 1.87, "quanta_with_the_chemical_potential_shifted_by_eV": {"-0.2": 5.09, "-0.1": 5.46, "+0.1": 4.35, "+0.2": 3.76}, "conductivity_over_the_bulk's_if_all_states_had_one_lifetime": 8.4}, "[010]": {"in_quanta_of_2e2_over_h_per_nm_of_width": 6.47, "per_area_of_the_cross_section_per_fOhm_m2": 0.879, "the_bulk's_per_fOhm_m2": 0.0484, "over_the_bulk's": 18.2, "over_the_bare_film's": 2.24, "quanta_with_the_chemical_potential_shifted_by_eV": {"-0.2": 7.78, "-0.1": 8.25, "+0.1": 4.76, "+0.2": 3.92}, "conductivity_over_the_bulk's_if_all_states_had_one_lifetime": 12.8}}, "density_of_states_at_the_chemical_potential_per_eV_and_atom_of_the_conductor": 0.87, "the_bulk's_density_of_states": 0.0328, "mean_of_the_two_faces'_work_functions_eV": 6.24, "adsorption_energy_eV_per_atom": -1.14}, "PBEsol": {"lengths_scaled_by": 0.994, "ballistic_conductance_along": {"[100]": {"in_quanta_of_2e2_over_h_per_nm_of_width": 5.15, "per_area_of_the_cross_section_per_fOhm_m2": 0.704, "the_bulk's_per_fOhm_m2": 0.0482, "over_the_bulk's": 14.6, "over_the_bare_film's": 0.953, "quanta_with_the_chemical_potential_shifted_by_eV": {"-0.2": 5.02, "-0.1": 6.27, "+0.1": 4.35, "+0.2": 3.71}, "conductivity_over_the_bulk's_if_all_states_had_one_lifetime": 8.77}, "[010]": {"in_quanta_of_2e2_over_h_per_nm_of_width": 6.43, "per_area_of_the_cross_section_per_fOhm_m2": 0.879, "the_bulk's_per_fOhm_m2": 0.0482, "over_the_bulk's": 18.2, "over_the_bare_film's": 1.33, "quanta_with_the_chemical_potential_shifted_by_eV": {"-0.2": 7.35, "-0.1": 8.86, "+0.1": 5.18, "+0.2": 4.38}, "conductivity_over_the_bulk's_if_all_states_had_one_lifetime": 13.3}}, "density_of_states_at_the_chemical_potential_per_eV_and_atom_of_the_conductor": 0.89, "the_bulk's_density_of_states": 0.0335, "mean_of_the_two_faces'_work_functions_eV": 6.1, "adsorption_energy_eV_per_atom": -1.21}, "RPBE": {"lengths_scaled_by": 1.0073, "ballistic_conductance_along": {"[100]": {"in_quanta_of_2e2_over_h_per_nm_of_width": 4.98, "per_area_of_the_cross_section_per_fOhm_m2": 0.672, "the_bulk's_per_fOhm_m2": 0.0478, "over_the_bulk's": 14.1, "over_the_bare_film's": 0.986, "quanta_with_the_chemical_potential_shifted_by_eV": {"-0.2": 4.79, "-0.1": 5.57, "+0.1": 4.25, "+0.2": 3.62}, "conductivity_over_the_bulk's_if_all_states_had_one_lifetime": 8.54}, "[010]": {"in_quanta_of_2e2_over_h_per_nm_of_width": 6.49, "per_area_of_the_cross_section_per_fOhm_m2": 0.876, "the_bulk's_per_fOhm_m2": 0.0478, "over_the_bulk's": 18.3, "over_the_bare_film's": 1.29, "quanta_with_the_chemical_potential_shifted_by_eV": {"-0.2": 7.37, "-0.1": 8.46, "+0.1": 4.74, "+0.2": 3.91}, "conductivity_over_the_bulk's_if_all_states_had_one_lifetime": 13.5}}, "density_of_states_at_the_chemical_potential_per_eV_and_atom_of_the_conductor": 0.935, "the_bulk's_density_of_states": 0.036, "mean_of_the_two_faces'_work_functions_eV": 5.96, "adsorption_energy_eV_per_atom": -0.82}, "PBEsol+SOC": {"lengths_scaled_by": 0.994, "ballistic_conductance_along": {"[100]": {"in_quanta_of_2e2_over_h_per_nm_of_width": 5.19, "per_area_of_the_cross_section_per_fOhm_m2": 0.71, "the_bulk's_per_fOhm_m2": 0.0333, "over_the_bulk's": 21.3, "quanta_with_the_chemical_potential_shifted_by_eV": {"-0.2": 4.71, "-0.1": 5.74, "+0.1": 4.26, "+0.2": 3.56}, "conductivity_over_the_bulk's_if_all_states_had_one_lifetime": 16.5}, "[010]": {"in_quanta_of_2e2_over_h_per_nm_of_width": 6.27, "per_area_of_the_cross_section_per_fOhm_m2": 0.857, "the_bulk's_per_fOhm_m2": 0.0333, "over_the_bulk's": 25.8, "quanta_with_the_chemical_potential_shifted_by_eV": {"-0.2": 6.57, "-0.1": 7.51, "+0.1": 4.94, "+0.2": 4.28}, "conductivity_over_the_bulk's_if_all_states_had_one_lifetime": 23.3}}, "density_of_states_at_the_chemical_potential_per_eV_and_atom_of_the_conductor": 0.939, "the_bulk's_density_of_states": 0.0335}}, "agreement_on_the_conductance_per_area": {"[100]": {"range_across_methods_as_percent_of_their_mean": 6, "it_is": "above the bulk's in every method"}, "[010]": {"range_across_methods_as_percent_of_their_mean": 3, "it_is": "above the bulk's in every method"}}, "inside_the_film": {"about": "In r²SCAN. The shares of the conductance along [100] weigh each state by its projections on the atoms' spheres, which favour d orbitals.", "layers": 4, "spacings_of_the_top_layers_in_the_bulk_and_here_A": [[0.949, 1.174], [1.901, 1.857], [0.949, 0.935]], "the_cover": {"atoms_per_nm2": 9.0, "height_over_the_conductor's_highest_atom_A": 1.03, "bonds_within_1.25_times_its_shortest_A": {"Ta": [1.96, 1.96]}, "percent_of_the_conductance": 15.7}, "percent_of_the_conductance_by_layer_from_the_top": [["Ta", 23.7], ["P", 9.8], ["Ta", 32.5], ["P", 18.3]]}, "structure_in_r²SCAN": {"repeat_A": [[3.3248, 0.0, 0.0], [0.0, 3.3248, 0.0]], "currents'_directions": {"[100]": [1.0, 0.0, 0.0], "[010]": [0.0, -1.0, 0.0]}, "atoms_A": [["P", 0.017, 1.834, 7.387], ["Ta", 1.68, 0.172, 8.323], ["P", 1.68, 1.834, 10.18], ["Ta", 0.017, 0.172, 11.354], ["N", 1.68, 0.172, 12.384]]}, "notes_on_the_results": {"doubts": ["Of the bare film. It has moments in r²SCAN, unlike the bulk in these runs. r²SCAN tends to overestimate a metal's moments, so they may be too large or spurious.", "Of the bare film. The methods differ by over half on the largest moment, which is part of their spread."]}, "run_times": ["r²SCAN relaxation of a bulk crystal, in VASP, 2 runs (4 atoms): 54 to 181 s each on 16 vCPUs (AMD EPYC, Intel Xeon).", "r²SCAN bands of a bulk crystal, in VASP (4 atoms): 4,726 s on 32 vCPUs (Intel Xeon).", "PBEsol relaxation of a bulk crystal, in VASP, 2 runs (4 atoms): 17 to 97 s each on 16 vCPUs (AMD EPYC).", "PBEsol bands of a bulk crystal, in VASP (4 atoms): 1,688 s on 32 vCPUs (Intel Xeon).", "RPBE relaxation of a bulk crystal, in VASP, 2 runs (4 atoms): 16 to 93 s each on 16 vCPUs (AMD EPYC, Intel Xeon).", "RPBE bands of a bulk crystal, in VASP (4 atoms): 1,651 s on 32 vCPUs (Intel Xeon).", "PBEsol bands with spin–orbit coupling of a bulk crystal, in VASP (4 atoms): 15,539 s on 32 vCPUs (Intel Xeon).", "PBEsol relaxation of a film, in VASP, 9 runs (4 to 5 atoms): 26 to 777 s each on 16 vCPUs (AMD EPYC, Intel Xeon).", "r²SCAN relaxation of a film, in VASP, 3 runs (4 to 5 atoms): 283 to 477 s each on 16 vCPUs (AMD EPYC).", "r²SCAN single point of a film, in VASP, 6 runs (4 to 5 atoms): 126 to 381 s each on 16 vCPUs (AMD EPYC).", "r²SCAN bands of a film, in VASP, 2 runs (4 to 5 atoms): 3,315 to 8,299 s each on 16 vCPUs (AMD EPYC, Intel Xeon).", "r²SCAN single point of a bulk crystal, in VASP (4 atoms): 94 s on 16 vCPUs (AMD EPYC).", "PBEsol bands of a film, in VASP, 2 runs (4 to 5 atoms): 999 to 2,394 s each on 16 vCPUs (AMD EPYC, Intel Xeon).", "PBEsol single point of a film, in VASP, 2 runs (4 atoms): 130 to 166 s each on 16 vCPUs (AMD EPYC).", "PBEsol single point of a bulk crystal, in VASP (4 atoms): 56 s on 16 vCPUs (Intel Xeon).", "RPBE bands of a film, in VASP, 2 runs (4 to 5 atoms): 2,150 to 3,275 s each on 16 vCPUs (AMD EPYC, Intel Xeon).", "RPBE single point of a film, in VASP, 2 runs (4 atoms): 105 to 134 s each on 16 vCPUs (AMD EPYC, Intel Xeon).", "RPBE single point of a bulk crystal, in VASP (4 atoms): 102 s on 16 vCPUs (AMD EPYC).", "PBEsol relaxation of a film, in VASP, which ended unfinished (5 atoms): 1,139 s on 16 vCPUs (AMD EPYC).", "r²SCAN relaxation of a molecule, in VASP, 2 runs (2 atoms): 21 to 35 s each on 16 vCPUs (AMD EPYC).", "r²SCAN single point of a molecule, in VASP (2 atoms): 20 s on 16 vCPUs (AMD EPYC).", "PBEsol relaxation of a molecule, in VASP, 2 runs (2 atoms): 8 to 25 s each on 16 vCPUs (AMD EPYC, Intel Xeon).", "PBEsol single point of a molecule, in VASP (2 atoms): 11 s on 16 vCPUs (AMD EPYC).", "RPBE relaxation of a molecule, in VASP, 2 runs (2 atoms): 7 to 18 s each on 16 vCPUs (AMD EPYC, Intel Xeon).", "RPBE single point of a molecule, in VASP (2 atoms): 19 s on 16 vCPUs (AMD EPYC).", "PBEsol bands with spin–orbit coupling of a film, in VASP (5 atoms): 5,837 s on 16 vCPUs (AMD EPYC)."]}